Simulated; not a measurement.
{"formula": "RhSF", "space_group": "P3m1", "property": "band gap", "method": {"name": "HSE06, without phonons or spin–orbit coupling, but for the values that name the coupling", "program": "dft"}, "values": {"band_gap_eV": 2.05, "gap_type": "indirect", "valence_top_at": "Γ", "conduction_bottom_at": "K", "least_direct_gap_eV": 3.01, "least_direct_gap_at": "K", "band_gap_with_spin_orbit_eV": 1.98}, "structure": {"cell": {"a": 3.276, "c": 4.817}, "sites": [["Rh", "1a", 0, 0, 0], ["S", "1b", "1/3", "2/3", 0.2467], ["F", "1c", "2/3", "1/3", 0.7524]], "relaxed_in": "r²SCAN+rVV10", "starting_structure": "a guess, made by putting other elements into another crystal's structure, and relaxing or resizing it with learned potentials"}, "ground_state": {"method": "r²SCAN+rVV10", "program": "dft", "energy_above_hull_meV_per_atom": 0, "band_gap_eV": 1.17, "magnetic_order": "none"}, "notes_on_the_results": {"notes": ["The gap with spin–orbit coupling is HSE06's, less the 0.07 eV that the coupling takes from the gap in r²SCAN on this structure."], "on_the_method": {"known_error": "In our tests on 13 compounds of Ru, Rh or Os without moments, to which it gave under 2.3 eV, HSE06's gap was always wider than the measured one, by 0.35 eV on average."}}, "run_times": {"this_property": ["HSE06 single point with band energies (3 atoms, 384 k-points, bands at 3 k-points): 12 s on 16 vCPUs (AMD EPYC).", "r²SCAN single point, 2 runs (3 atoms): 3 s (972 k-points) and 4 s (240 k-points) on 4 vCPUs.", "r²SCAN single point with band energies, 3 runs (3 atoms, 240 k-points): from 3 s (bands at 17 k-points) to 6 s (bands at 193 k-points) on 4 vCPUs (AMD EPYC), summing to 13 s.", "r²SCAN+SOC single point with band energies (3 atoms, 240 k-points, with a search for the band edges over many further k-points): 8 s on 4 vCPUs (Intel Xeon).", "Together these used 5.1 vCPU-minutes.", "Of these, the runs added for a study of the band edges with spin–orbit coupling (methods run: r²SCAN, r²SCAN+SOC) used 1.9 vCPU-minutes.", "A calculation may also rest on runs that weren't added for it."]}}